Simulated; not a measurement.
{"formula": "CsTl(SeO4)2", "space_group": "R-3", "property": "electric field gradients and quadrupole couplings", "method": {"name": "r²SCAN", "program": "dft", "known_error": "In our tests on 74 crystals, 83 quadrupole couplings of various elements lay typically 10% from the measured ones, and within 25% four times in five, though small ones can be far off."}, "notes": ["The gradients are for atoms at rest. Vzz is the tensor's principal value of largest size. A coupling is the size of eQVzz/h, for the isotope's tabulated quadrupole moment Q (Stone, IAEA, INDC(NDS)-0833, 2021). A site's number counts its element's sites in the structure's order.", "Spin–orbit coupling is left out, which can move the gradients at and beside Tl. In our tests it moved some heavy elements' by next to nothing, and Bi's in Bi₂Se₃ by over half.", "We haven't compared a gradient at Tl with measurement, so the known error doesn't cover it.", "The remaining notes are on the crystal's structure and ground state.", "The gap in r²SCAN is typically 20 to 30% too narrow, by our tests."], "structure": {"cell": {"a": 5.179, "c": 27.374}, "sites": [["Cs", "3a", 0, 0, 0], ["Tl", "3b", 0, 0, 0.5], ["Se", "6c", 0, 0, 0.2357], ["O", "6c", 0, 0, 0.2949], ["O", "18f", 0.0016, 0.3037, 0.2157]], "relaxed_in": "r²SCAN", "starting_structure": "a calculated one from the Alexandria database"}, "values": {"sites": {"Cs": {"Vzz_1e21_V_per_m2": 7.29, "asymmetry": 0.0, "isotope": "133Cs", "quadrupole_coupling_size_MHz": 0.605, "highest_NQR_line_MHz": 0.13}, "Tl": {"Vzz_1e21_V_per_m2": -3.95, "asymmetry": 0.0}, "Se": {"Vzz_1e21_V_per_m2": -5.7, "asymmetry": 0.0}, "O1": {"Vzz_1e21_V_per_m2": 17.8, "asymmetry": 0.0, "Vzz_axis": "along c (towards a neighbouring Se)", "isotope": "17O", "quadrupole_coupling_size_MHz": 11.0, "highest_NQR_line_MHz": 3.31}, "O2": {"Vzz_1e21_V_per_m2": 17.3, "asymmetry": 0.39, "Vzz_axis": "towards a neighbouring Se", "isotope": "17O", "quadrupole_coupling_size_MHz": 10.7, "highest_NQR_line_MHz": 3.12}}}, "ground_state": {"method": "r²SCAN", "program": "dft", "energy_above_hull_meV_per_atom": 0, "magnetic_order": "none"}, "notes_on_the_results": {"notes": ["By Löwdin's projections, O1's p orbital along the axis of Vzz holds 1.34 electrons, and the two across it 1.77 each on average; O2's p orbital along the axis of Vzz holds 1.35 electrons, and the two across it 1.79 each on average. These counts move charge from anions to cations, so they compare only between sites with like neighbours, and to about 0.03 electron. In our tests such counts followed large changes of a gradient, but not always those of about 10%."]}, "run_times": {"this_property": ["r²SCAN single point with electric field gradients (12 atoms, 196 k-points): 20 s on 4 vCPUs (Intel Xeon).", "r²SCAN single point (12 atoms, 196 k-points): 23 s on 4 vCPUs (Intel Xeon).", "Together these used 2.9 vCPU-minutes."]}}